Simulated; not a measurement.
{"formula": "K3NaBe2H8", "space_group": "P-3m1", "property": "Bader charges", "method": {"name": "r²SCAN, with Bader's analysis of the density", "program": "our DFT code", "known_error": "In our tests on over 100 crystals, our DFT code's and VASP's mean charges of an element differed by 0.01 e in the median, and by about 0.3 e at most, in perchlorates, where our DFT code's match a calculation with all the electrons."}, "notes": ["A Bader charge is not an oxidation state: in a salt it's usually smaller, and in an alloy it also counts how the atoms share the space.", "Our own script averages the atoms' charges, and gives any maximum of the density on a bond between two like atoms of a non-metal or metalloid to those atoms.", "The remaining notes are on the crystal's structure and ground state.", "The gap in r²SCAN is typically 20 to 30% too narrow, by our tests."], "values": {"mean_charges_e": {"K": 0.82, "Na": 0.83, "Be": 1.62, "H": -0.82}, "mean_basin_volumes_Å3": {"K": 21.2, "Na": 9.4, "Be": 2.2, "H": 14.1}}, "structure": {"cell": {"a": 5.501, "c": 7.273}, "sites": [["K", "1a", 0, 0, 0], ["K", "2d", "1/3", "2/3", 0.3102], ["Na", "1b", 0, 0, 0.5], ["Be", "2d", "1/3", "2/3", 0.7544], ["H", "2d", "1/3", "2/3", 0.9504], ["H", "6i", 0.1902, 0.8098, 0.6822]], "relaxed_in": "r²SCAN", "starting_structure": "a calculated one, made by putting other elements into a structure from the Materials Project or the Crystallography Open Database and relaxing it with the learned potential PET-OMat"}, "ground_state": {"method": "r²SCAN", "program": "our DFT code", "energy_above_hull_meV_per_atom": 11, "magnetic_order": "none"}, "run_times": {"this_property": ["Our DFT code, r²SCAN single point with Bader charges (14 atoms, 240 k-points): 12 s on 4 vCPUs (Intel Xeon)."]}}